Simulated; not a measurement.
{"formula": "Y6Ag2In", "space_group": "Immm", "property": "Bader charges", "method": {"name": "r²SCAN, with Bader's analysis of the density", "program": "our DFT code", "known_error": "In our tests on over 100 crystals, our DFT code's and VASP's mean charges of an element differed by 0.01 e in the median, and by about 0.3 e at most, in perchlorates, where our DFT code's match a calculation with all the electrons."}, "notes": ["Sites are numbered by element in the order of the structure's list, and are given only where an element's atoms differ by 0.05 e or more.", "A Bader charge is not an oxidation state: in a salt it's usually smaller, and in an alloy it also counts how the atoms share the space.", "Our own script averages the atoms' charges, and gives any maximum of the density on a bond between two like atoms of a non-metal or metalloid to those atoms.", "Electrons between the atoms, as in an electride, count as an atom's unless the density has a maximum there."], "structure": {"cell": {"a": 9.978, "b": 9.802, "c": 10.432}, "sites": [["Y", "8l", 0, 0.2085, 0.1759], ["Y", "8m", 0.3023, 0, 0.2386], ["Y", "8n", 0.3164, 0.2794, 0], ["Ag", "4e", 0.1485, 0, 0], ["Ag", "4i", 0, 0, 0.3703], ["In", "2b", 0, 0.5, 0.5], ["In", "2d", 0.5, 0, 0.5]], "relaxed_in": "r²SCAN", "starting_structure": "a calculated one from the Alexandria database"}, "values": {"mean_charges_e": {"Y": 1.1, "Ag": -2.08, "In": -2.47}, "charges_of_unlike_sites_e": {"Y1": 1.21, "Y2": 0.85, "Y3": 1.26, "Ag1": -2.03, "Ag2": -2.12, "In1": -2.3, "In2": -2.65}, "mean_basin_volumes_Å3": {"Y": 23.3, "Ag": 34.2, "In": 47.1}}, "ground_state": {"method": "r²SCAN", "program": "our DFT code", "energy_above_hull_meV_per_atom": 37, "magnetic_order": "none"}, "run_times": {"this_property": ["Our DFT code, r²SCAN single point with Bader charges (18 atoms, 192 k-points): 26 s on 16 vCPUs (AMD EPYC)."]}}